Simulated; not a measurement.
{"formula": "Sr2Ru2Ga3", "space_group": "C2/m", "property": "orbital make-up of the electronic states", "method": {"name": "r²SCAN, with Löwdin's projections of the states", "program": "our DFT code", "known_error": "In our tests on 61 crystals, our DFT code and VASP agreed within 0.05 eV on a centre and 1 point on a share nine times in ten, but another choice of orbitals often changes a share by 10 to 60% of itself, and typically moves a centre by 0.1 eV, or by 0.3 for an early metal's d and 0.7 for a metal's p."}, "notes": ["Our DFT code projects the states on free atoms' orbitals, made orthogonal by Löwdin's method, and our own script averages over energy, so counts and shares are approximate.", "A shell's centre is the mean energy of the middle 80% of its filled states, over all its element's atoms, and its marks are the means around their 10% and 90% points. Its count includes its share of the bonds, so a formally empty shell has one too.", "Energies are from the Fermi level, and states are counted down to −12 eV, or −17 for Ga 4s and Ga 4p. A shell may have gaps between its marks, so its centre is a mean and needn't be a level. Weight in a distant band can pull a mark far out, and the centre too.", "Densities of states are of both spins, and are converged to about 5%, except beside narrow peaks and in dips. Those at the Fermi level are averaged over about 0.1 eV, so beside a steep edge they take in its tail.", "The rest of the states lies in shells that aren't named, such as most elements' outer s, or in no orbital, as between the atoms. Most metals' empty p shells aren't projected on, so their neighbours' counts and shares take in part of that weight.", "The empty d shell of Sr is projected on for the shares, and not for the counts.", "The d shell of Sr is wide enough to take in part of the neighbours' states, so its weight at the Fermi level can be too high."], "values": {"filled_shells": {"Ru 4d": {"electrons_per_atom": 7.7, "centre_eV": -1.73, "lower_mark_eV": -3.7, "upper_mark_eV": -0.6}, "Ga 4s": {"electrons_per_atom": 1.2, "centre_eV": -6.51, "lower_mark_eV": -8.7, "upper_mark_eV": -2.7}, "Ga 4p": {"electrons_per_atom": 2.3, "centre_eV": -2.69, "lower_mark_eV": -6.3, "upper_mark_eV": -0.6}}, "states_at_the_fermi_level_per_eV_per_atom": 0.57, "mean_states_per_eV_per_atom_in_ranges_from_the_fermi_level": {"−1.5 to 0 eV": 1.0, "−0.3 to 0 eV": 0.52, "0 to 0.3 eV": 0.6, "0 to 1.5 eV": 0.47}, "shares_at_the_fermi_level_percent": {"Ru 4d": 51, "Ga 4p": 25, "Sr 4d": 14, "Ga 4s": 2, "the rest": 7}, "states_at_the_fermi_level_per_eV_per_atom_of_its_element": {"Sr 4d": 0.28, "Ru 4d": 1.01, "Ga 4s": 0.032, "Ga 4p": 0.33}}, "structure": {"cell": {"a": 11.188, "b": 3.962, "c": 7.748, "beta": 118.67}, "sites": [["Sr", "4i", 0.3616, 0, 0.2383], ["Ru", "4i", 0.3785, 0, 0.794], ["Ga", "2a", 0, 0, 0], ["Ga", "4i", 0.1625, 0, 0.4401]], "relaxed_in": "r²SCAN", "starting_structure": "a calculated one from the Alexandria database"}, "ground_state": {"method": "r²SCAN", "program": "our DFT code", "energy_above_hull_meV_per_atom": 71, "magnetic_order": "none"}, "notes_on_the_results": {"notes": ["Within 1.5 eV of the Fermi level the density of states, per eV and atom and averaged over about 0.1 eV, is highest (1.85) at −1.30 eV. It stays above half of that from −1.93 to −0.78 eV, which reaches beyond those 1.5 eV. Within 1.5 eV of the Fermi level it is lowest (0.38) at +1.10 eV."]}, "run_times": {"this_property": ["Our DFT code, r²SCAN single point with density of states, 2 runs (7 atoms, 10×10×10 k-mesh, 19×19×19 k-mesh for the density of states, spin-polarised): 4.7 to 6.4 min each on 16 vCPUs (Intel Xeon).", "Of these, the runs added for the analysis of the shells (methods run: r²SCAN) used 1.7 vCPU-hours.", "Of these, the runs added for the analysis of the Fermi level (methods run: r²SCAN) used 75 vCPU-minutes.", "A calculation may also rest on runs that weren't added for it."]}}